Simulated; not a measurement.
{"formula": "AgAuO2", "space_group": "P2_1/c", "property": "point defect", "of": {"defect": "Ni on Ag's site"}, "method": {"name": "r²SCAN supercell at one k-point, searched from several starting structures in PBEsol, corrected for its size, and set against HSE06's band edges", "program": "VASP 6.6.1, with our DFT code for the band edges and the permittivity, and pydefect 0.10.1 for the correction", "known_error": "Twenty-nine levels of Ti to Cu, nearly all in tetrahedral semiconductors, were 0.2 eV from measured ones on average, but both in gaps of over 3.5 eV were 0.8 too high; formation energies were 0.5 eV off for Schottky and Frenkel pairs, nearly all in halides, and a like calculation of neutral oxygen vacancies was 0.8 eV off."}, "notes": ["Charges from +3 to −1 were calculated, in a supercell of 64 atoms whose images lie 10.3 Å apart. There, at one mean-value k-point, away from Γ, VASP relaxed 25 defect structures with PBEsol, and then, with r²SCAN, the best at each charge that the defect held. A relaxation stops, often at its first step in the second functional, once it is predicted to gain under 4 meV more in the first or 8 meV in the second, and that gain is counted. One that runs out of steps may have up to 50 meV left. The size correction (after Kumagai and Oba) uses a static permittivity of 8.6 to 17.8 by axis.", "Where Ni has a partly filled d or f shell, its levels are less sure, since r²SCAN misplaces such a shell.", "Only the nearest neighbours are listed, so longer bonds may be left out.", "The remaining notes are on the crystal's structure and ground state.", "r²SCAN puts Cu's and Ag's filled d levels too high, so such a compound's gap is typically 0.8 to 1.5 eV too narrow, and can close."], "caution": "Some of these results are doubtful; see the notes after them.", "structure": {"cell": {"a": 5.663, "b": 3.852, "c": 5.478, "beta": 104.6}, "sites": [["Ag", "2a", 0, 0, 0], ["Au", "2d", 0.5, 0, 0.5], ["O", "4e", 0.3021, 0.2062, 0.7202]], "relaxed_in": "r²SCAN", "starting_structure": "a calculated one from the Materials Project"}, "values": {"host_band_gap_eV": 1.81, "stable_charges": [1, 0], "transition_levels": [{"charges": "+1/0", "above_valence_band_eV": 0.97, "below_conduction_band_eV": 0.84}], "formation_energy_with_fermi_level_at_valence_band_top_eV": {"+1": 1.39, "0": 2.36, "-1": 4.45}, "formation_energy_with_fermi_level_in_mid_gap_eV": 2.3, "growth_for_these_energies": {"chemical_potentials_from_elements_at_0_K_eV": {"Ni": -2.36, "Ag": -0.12}, "in_equilibrium_with": ["solid AgAu (structure by analogy)", "solid Ag₂Au₃ from OQMD", "solid AgNiO₂ from the Materials Project"]}, "unpaired_electrons": {"+1": 2, "0": 1}, "capture_of_a_carrier": {"charge_before": 0, "captures": "hole", "zero_phonon_line_eV": 0.97, "relaxation_energy_eV": 0.15, "mean_phonon_energy_meV": 32, "huang_rhys_factor": 4.7, "classical_barrier_to_nonradiative_capture_eV": 1.13, "emission_peak_if_radiative_eV": 0.82, "emission_width_at_300_K_eV": 0.22}}, "ground_state": {"method": "r²SCAN", "program": "our DFT code", "energy_above_hull_meV_per_atom": 0, "magnetic_order": "none"}, "notes_on_the_results": {"notes": ["Aligned by the mean electrostatic potential, HSE06's valence-band top lies 0.76 eV below r²SCAN's, and its conduction-band bottom 0.30 eV above r²SCAN's, whose gap is 0.76 eV with the supercell's settings. These values leave out spin–orbit coupling, which widens the ground state's gap by 0.03 eV. Unless it is said below, a deep level stays put while those edges move, so its depth changes by that edge's shift.", "No negative state was found to be stable in the gap (though the crossing (0/−1) lies only 0.28 eV inside the conduction band).", "At a charge of +1, with two unpaired electrons and 80% of the atoms' spin on one Ni, it has 2 O at 1.85 Å, where Ag had 2 O at 2.15 Å. At a charge of 0, with one unpaired electron and 80% of the atoms' spin on one Ni, it has 2 O at 1.88 Å, where Ag had 2 O at 2.15 Å.", "By these energies the crystal can't form from O₂ at 1000 K and 1 bar (−1.10 eV for O), so the growth that needs the least of that gas is taken, whether or not it is the best.", "At a charge of 0 the defect can capture a hole from the valence-band top, which frees 0.97 eV. The atoms then move, by 1.9 amu^½ Å in mass-weighted distance, and give 0.15 eV to phonons, so the emission peaks at 0.82 eV. Of that relaxation, 0.06 eV is the correction for the cell's size, mostly for the ions' polarisation beyond it. The motion and its forces are only those within the cell. By the forces that set off that motion, the phonons' mean energy is 32 meV, and so the Huang–Rhys factor is 4.7. That makes the band 0.16 eV wide at half its height in the cold, and 0.22 eV at 300 K. The two states' parabolas cross 1.1 eV up, which is the classical barrier to capture without light. Any error in HSE06's gap passes into these energies. Stiff modes rule the phonons' mean energy, so the Huang–Rhys factor is a lower bound. This isn't the light of a transition within Ni's own d or f shells, which wasn't calculated. In our tests in GaN, this method's emission peaks were 0.15 to 0.9 eV too low.", "The remaining notes are on the crystal's structure and ground state.", "Only estimates put some other structures of this formula higher, so one may still be lower. They rest partly on a stored DFT result in VASP's r²SCAN, shifted by a fit to the scale of our DFT code's r²SCAN, and partly on a structure that a learned potential relaxed, and DFT didn't."]}, "run_times": {"this_property": ["Our DFT code, r²SCAN single point (8 atoms, 90 k-points): 6 s on 4 vCPUs (AMD EPYC).", "Our DFT code, HSE06 single point with band energies (8 atoms, 147 k-points, bands at 3 k-points): 68 s on 16 vCPUs (AMD EPYC).", "Our DFT code, r²SCAN single point with band energies (8 atoms, 160 k-points, bands at 4 k-points): 8 s on 4 vCPUs (AMD EPYC).", "Our DFT code, r²SCAN DFPT Γ-point phonons, permittivity and Born charges with their ground state (8 atoms, 210 k-points, further k-points of its own for the field's response): 49 s on 16 vCPUs (AMD EPYC).", "pydefect, finite-size charge corrections, 27 runs: 2 to 3 s each on 4 vCPUs (AMD EPYC), summing to 75 s.", "Its runs, timed or not, include those on the perfect crystal, and any on an element, but not those behind its hull of competing phases."]}}